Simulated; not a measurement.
{"formula": "EuS", "space_group": "Fm-3m", "property": "the optical frequencies, with the atoms that move in each", "method": {"name": "lattice dynamics at Γ, starting from the crystal as relaxed in r²SCAN", "program": "our DFT code", "run_in": "r²SCAN", "as_run": ["Our DFT code calculated the vibrations at Γ from displacements in r²SCAN, for the relaxed crystal, in its magnetic order."], "in_general": "The harmonic frequencies at the zone centre of the primitive cell are calculated in the ground state's own method and magnetic order, for a metal or an insulator. They leave out the longitudinal shift, anharmonicity and the rest of the zone, so they can't show that a crystal is stable. Against 15 or more crystals' measurements, r²SCAN's and HSE06's highest frequency was typically 2 or 3% off, more if soft. Our DFT code gives the force constants, or VASP the forces on displaced atoms, from which our own scripts take them. The scripts impose the crystal's symmetry and the acoustic sum rule, and find the modes.", "caveats": ["The ground state's runs didn't search the filling of the open d or f shell, so a state of lower energy, perhaps with a gap, may have been missed."]}, "notes": ["Our DFT code calculated the vibrations at Γ from displacements in r²SCAN, for the relaxed crystal, in its magnetic order."], "structure": {"cell": {"a": 5.874}, "sites": [["Eu", "4a", 0, 0, 0], ["S", "4b", 0.5, 0.5, 0.5]], "relaxed_in": "r²SCAN", "starting_structure": "a measured one from the Crystallography Open Database"}, "values": {"lowest_optical_vibration_at_Γ_in_cm⁻¹": 196, "highest_vibration_at_Γ_without_the_longitudinal_shift_in_cm⁻¹": 196}, "notes_on_the_results": {"notes": ["Optical vibrations at Γ in cm⁻¹: 196 (×3). Its kinetic energy is 83% S and 17% Eu.", "Each element's frequency in cm⁻¹, if one of its atoms moved in every primitive cell, all in step, with the other atoms held, as a root mean square over sites and directions: Eu 82 and S 178. The root mean square of all the frequencies at Γ, with the three acoustic ones as zero, is 139 cm⁻¹."]}, "run_times": {"this_calculation": ["Our DFT code, r²SCAN finite-difference Γ-point phonons with their ground state (2 atoms, 16×16×16 k-mesh, spin-polarised): 25 s on 16 vCPUs (Intel Xeon)."]}}